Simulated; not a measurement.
{"formula": "Ca5InAl2", "space_group": "I4/mcm", "property": "magnetic ground state among collinear orders", "method": {"name": "r²SCAN", "program": "dft", "known_error": "On metals with no moment on V to Ni or in an f shell in our tests, it told rightly whether a magnet has a net moment or is an antiferromagnet in 4 of 7, gave moments to 7 of 18 that have no magnetic order, and made weak magnets' moments several times too large. Its competing phases and elements may have used any of our builds. Put on one zero, their energies agreed within 0.13 meV per atom in nine of ten, but about one magnetic run in fifty ended in another state."}, "notes": ["The moments are spins alone, and a site's is that within a sphere whose radius is about 0.4 of its atom's shortest bond.", "The polarisation is averaged over about 0.1 eV."], "caution": "Some of these results are doubtful; see the notes after them.", "structure": {"cell": {"a": 8.205, "c": 15.074}, "sites": [["Ca", "4c", 0, 0, 0], ["Ca", "16l", 0.177, 0.677, 0.1427], ["In", "4a", 0, 0, 0.25], ["Al", "8h", 0.3902, 0.8902, 0]], "relaxed_in": "r²SCAN", "starting_structure": "a calculated one from the Alexandria database"}, "values": {"magnetic_order": "ferromagnetic", "kind_of_order_is_decided_in_this_method": false, "net_moment_μB_per_formula_unit": 0.17, "magnetisation_T": 0.008, "site_moments_μB": {"In": -0.06}, "spin_polarisation_at_fermi_level_percent": 12, "list_of_orders": [{"order": "parallel spins", "energy_meV_per_magnetic_atom": 0}, {"order": "no moments", "energy_meV_per_magnetic_atom": 3.4}]}, "ground_state": {"method": "r²SCAN", "program": "dft", "energy_above_hull_meV_per_atom": 25}, "notes_on_the_results": {"notes": ["By their coarse meshes of k-points, the list's energies can be several meV off.", "The magnetic order is undecided, since no order with opposed spins was tried. The values are for parallel spins. DFT often gives a metal weak moments that the real one lacks, so this one's may not be real.", "This is the lowest state found from two collinear starts. The list's distances and energies, per In, are from rougher runs with fewer k-points, on the structure relaxed from parallel spins. With the full k-points, and relaxed only where that promised a gain, the best other state lies 2.1 meV per In higher."]}}